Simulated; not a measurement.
{"material": "amorphous B₀.₇Dy₀.₃O₁.₅ on Si", "family": "amorphous insulators on silicon, germanium and other cubic channels", "design": {"channel": "Si", "host": "B", "guest": "Dy", "share": 0.3, "nitrogen": 0}, "what": "one cell of amorphous B₀.₇Dy₀.₃O₁.₅", "formula": "Dy15B35O75", "method": "Quenched from the melt with the learned potential PET-MAD, which also gave the vibrations, and relaxed with its cell in r²SCAN (our DFT code). The gap with vibrations is from one snapshot, so its difference from the gap at rest is noisy. A gap is at Γ. It passes over one filled level for every 20 anions, and up to as many empty ones that are spread over fewer than ten atoms. The optical permittivity is from r²SCAN in VASP.", "check_against_measurements": {"summary": "This method failed its check, against internal photoemission from one group on 12 channels and photoemission from seven groups on silicon. Between channels, a change in the insulator's conduction edge over the channel's valence edge was 0.68 eV off (root mean square), where 0.5 was allowed and predicting no change gives 0.70. A change of insulator was 0.69 eV off for electrons, against 0.64, and 0.87 for holes, against 0.92. Without silica, both were about twice as far off as predicting no change. Against internal photoemission, the conduction edges of insulators other than silica lay 0.5 eV too low on silicon, on average, and 0.5 eV too high on germanium. Barriers for holes were 0.7 eV too high on average, and Al₂O₃'s and HfO₂'s on silicon 0.9 to 2.3 eV too high. Nine of the alloy channels weren't compared, SiGe among them. The channel's gap, which the barrier for electrons subtracts, is unchecked, as are the density, the permittivity and the bonds.", "properties": {}}, "known_limit": "Where our DFT code holds a lanthanide's 4f shell in the core, it uses pslibrary's PAW files with an added f projector. That projector was set by agreement with VASP, so a repeat in VASP isn't wholly independent.", "caveats": ["The learned potential treated Dy as Y. DFT has Dy with its 4f shell in the core, so the edges leave out any 4f levels.", "By our own rule, a cell is partly crystallised if its cations' strongest Bragg peak is over half a perfect crystal's. Glassy ones have 0.15 to 0.4 of it, and some lie between.", "The hybrid's gaps of these glasses can miss those of real films by about 2 eV either way. Silica's is 9.9 eV against a measured 8.9 (Afanas'ev and Stesmans, 2000)."], "quench_ps": 14.4, "partly_crystallised": false, "density_g_cm3": 4.266, "optical_permittivity_zz": 2.685, "gap_ev": {"r2scan": 5.279, "hse06": 6.413, "dielectric_dependent_pbe0": 8.345, "dielectric_dependent_pbe0_with_vibrations": 7.979}, "cations": {"B": {"anions_around": 3.0, "median_bond_angstrom": 1.372}, "Dy": {"anions_around": 7.133, "median_bond_angstrom": 2.317}}, "largest_force_left_ev_angstrom": 0.043, "structure_from_learned_potential": {"lattice_angstrom": [[11.611, 0.0, 0.0], [0.0, 11.611, 0.0], [0.0, 0.0, 11.611]], "sites_fractional": [["B", 0.4577, 0.57, 0.4238], ["O", 0.1616, 0.8872, 0.8737], ["O", 0.0406, 0.9298, 0.5023], ["O", 0.035, 0.5319, 0.9216], ["B", 0.2446, 0.331, 0.7505], ["B", 0.1236, 0.8905, 0.2419], ["O", 0.6973, 0.0547, 0.0609], ["Dy", 0.8106, 0.0341, 0.9045], ["B", 0.5321, 0.2305, 0.2054], ["B", 0.4346, 0.5523, 0.6405], ["Dy", 0.6063, 0.0202, 0.3781], ["O", 0.5198, 0.1587, 0.6837], ["O", 0.9412, 0.1699, 0.9087], ["O", 0.5591, 0.8389, 0.7536], ["O", 0.9794, 0.7985, 0.6477], ["B", 0.5306, 0.8815, 0.8535], ["B", 0.6202, 0.8204, 0.0547], ["O", 0.4198, 0.1771, 0.9623], ["B", 0.3175, 0.43, 0.3302], ["B", 0.6444, 0.5919, 0.654], ["O", 0.4367, 0.9482, 0.8796], ["Dy", 0.2386, 0.9531, 0.5001], ["O", 0.68, 0.6346, 0.238], ["O", 0.4471, 0.6937, 0.3852], ["O", 0.2198, 0.1328, 0.4862], ["O", 0.8901, 0.018, 0.0923], ["O", 0.7796, 0.5464, 0.8964], ["Dy", 0.9198, 0.0145, 0.3681], ["O", 0.2734, 0.2198, 0.7525], ["O", 0.3981, 0.5396, 0.5233], ["Dy", 0.6933, 0.8524, 0.634], ["O", 0.5861, 0.5274, 0.9885], ["O", 0.5743, 0.3033, 0.2925], ["B", 0.3235, 0.6286, 0.0547], ["O", 0.4203, 0.4944, 0.3283], ["O", 0.2528, 0.7205, 0.0759], ["O", 0.766, 0.1074, 0.4594], ["O", 0.2313, 0.9055, 0.6859], ["O", 0.7542, 0.4583, 0.4629], ["B", 0.6048, 0.1923, 0.7621], ["Dy", 0.5089, 0.0271, 0.0446], ["O", 0.1412, 0.5585, 0.6613], ["O", 0.7929, 0.2848, 0.5632], ["Dy", 0.3688, 0.7961, 0.2138], ["B", 0.5029, 0.0551, 0.6213], ["B", 0.2286, 0.9947, 0.0864], ["Dy", 0.3578, 0.2325, 0.5605], ["B", 0.7813, 0.0255, 0.1396], ["B", 0.9473, 0.7818, 0.1986], ["Dy", 0.5549, 0.4969, 0.1747], ["O", 0.7373, 0.6584, 0.6224], ["O", 0.2403, 0.4693, 0.2482], ["O", 0.9478, 0.1942, 0.4642], ["O", 0.6231, 0.8015, 0.4428], ["O", 0.6682, 0.4786, 0.6885], ["O", 0.933, 0.3511, 0.8005], ["B", 0.6353, 0.4523, 0.4608], ["O", 0.8779, 0.2549, 0.1806], ["O", 0.1104, 0.4796, 0.0986], ["B", 0.9615, 0.2849, 0.8884], ["B", 0.9592, 0.8593, 0.5474], ["O", 0.0106, 0.8544, 0.2705], ["O", 0.9456, 0.7254, 0.8305], ["O", 0.1341, 0.9354, 0.1323], ["O", 0.6142, 0.8704, 0.9454], ["B", 0.51, 0.7936, 0.4089], ["B", 0.3059, 0.4494, 0.9262], ["O", 0.2404, 0.4111, 0.8353], ["B", 0.4284, 0.2784, 0.013], ["B", 0.231, 0.6246, 0.7114], ["O", 0.4995, 0.2978, 0.1122], ["O", 0.2122, 0.8723, 0.315], ["O", 0.4174, 0.6183, 0.1225], ["O", 0.7577, 0.0015, 0.2528], ["Dy", 0.0325, 0.1543, 0.1004], ["O", 0.5914, 0.9976, 0.5735], ["Dy", 0.2819, 0.0464, 0.8384], ["O", 0.0253, 0.3328, 0.9847], ["B", 0.8051, 0.3331, 0.1638], ["B", 0.5765, 0.4051, 0.7192], ["O", 0.5256, 0.1176, 0.2167], ["Dy", 0.7718, 0.668, 0.4197], ["Dy", 0.1148, 0.2416, 0.3827], ["O", 0.1997, 0.0823, 0.0125], ["O", 0.6699, 0.1158, 0.8177], ["B", 0.8202, 0.3944, 0.541], ["O", 0.2991, 0.3376, 0.3972], ["B", 0.1596, 0.4119, 0.1829], ["B", 0.5505, 0.2739, 0.4057], ["O", 0.4663, 0.4331, 0.6921], ["B", 0.9874, 0.5094, 0.4933], ["O", 0.058, 0.098, 0.2802], ["B", 0.6836, 0.5359, 0.9432], ["O", 0.3418, 0.6013, 0.7085], ["O", 0.2904, 0.5611, 0.9596], ["O", 0.8393, 0.8942, 0.7659], ["O", 0.8521, 0.8486, 0.4941], ["B", 0.7436, 0.7136, 0.1832], ["O", 0.5881, 0.5526, 0.4293], ["O", 0.7322, 0.4114, 0.1489], ["B", 0.8353, 0.1936, 0.4962], ["O", 0.3896, 0.0382, 0.6009], ["O", 0.9501, 0.5915, 0.4279], ["O", 0.337, 0.9638, 0.1148], ["O", 0.1884, 0.7171, 0.7725], ["Dy", 0.9171, 0.5345, 0.7734], ["O", 0.5012, 0.1758, 0.4372], ["O", 0.9164, 0.4536, 0.5797], ["O", 0.5387, 0.8472, 0.1331], ["B", 0.9211, 0.8075, 0.7522], ["O", 0.4528, 0.8927, 0.3763], ["O", 0.5757, 0.355, 0.4874], ["B", 0.1931, 0.8379, 0.7716], ["O", 0.9822, 0.7375, 0.1019], ["O", 0.6111, 0.3098, 0.7791], ["O", 0.0968, 0.4534, 0.4936], ["O", 0.3774, 0.3817, 0.9881], ["B", 0.1567, 0.4614, 0.596], ["O", 0.2176, 0.3683, 0.6353], ["Dy", 0.0956, 0.7164, 0.9613], ["B", 0.0546, 0.448, 0.999], ["O", 0.7195, 0.7615, 0.0782], ["O", 0.1325, 0.3009, 0.1996], ["O", 0.8387, 0.7528, 0.2468], ["O", 0.5352, 0.6282, 0.6482]]}, "structure_after_r2scan": {"lattice_angstrom": [[11.768, -0.106, -0.35], [-0.106, 11.33, 0.002], [-0.35, 0.002, 11.735]], "sites_fractional": [["B", 0.4643, 0.5721, 0.4243], ["O", 0.1572, 0.8826, 0.8744], ["O", 0.0397, 0.9274, 0.5036], ["O", 0.0299, 0.5175, 0.9066], ["B", 0.2551, 0.3357, 0.7389], ["B", 0.1282, 0.8927, 0.2436], ["O", 0.6904, 0.0393, 0.0674], ["Dy", 0.7914, 0.0123, 0.9142], ["B", 0.5335, 0.2376, 0.2103], ["B", 0.4527, 0.5654, 0.6436], ["Dy", 0.6147, 0.0265, 0.3817], ["O", 0.5145, 0.1498, 0.6845], ["O", 0.922, 0.15, 0.9143], ["O", 0.528, 0.8612, 0.7408], ["O", 0.9767, 0.8257, 0.6643], ["B", 0.512, 0.8884, 0.8468], ["B", 0.6097, 0.8161, 0.0427], ["O", 0.411, 0.1806, 0.9676], ["B", 0.3168, 0.4289, 0.3288], ["B", 0.6655, 0.5882, 0.6595], ["O", 0.4233, 0.9504, 0.8852], ["Dy", 0.2297, 0.9511, 0.5064], ["O", 0.6755, 0.6511, 0.2398], ["O", 0.4508, 0.6945, 0.3801], ["O", 0.2137, 0.1336, 0.4905], ["O", 0.8816, 0.0048, 0.1047], ["O", 0.7745, 0.5404, 0.9213], ["Dy", 0.9211, 0.0073, 0.3661], ["O", 0.2825, 0.222, 0.7464], ["O", 0.415, 0.5484, 0.527], ["Dy", 0.6684, 0.8351, 0.6413], ["O", 0.5825, 0.5336, 0.002], ["O", 0.5751, 0.312, 0.2998], ["B", 0.3158, 0.6312, 0.0554], ["O", 0.4206, 0.4916, 0.3328], ["O", 0.2451, 0.7213, 0.078], ["O", 0.7784, 0.0985, 0.4607], ["O", 0.2289, 0.9201, 0.6953], ["O", 0.7604, 0.463, 0.4669], ["B", 0.5944, 0.1844, 0.7718], ["Dy", 0.5054, 0.0286, 0.0467], ["O", 0.1814, 0.5775, 0.627], ["O", 0.8014, 0.2821, 0.5586], ["Dy", 0.3686, 0.8002, 0.2111], ["B", 0.5061, 0.0469, 0.6142], ["B", 0.2258, 0.0028, 0.0887], ["Dy", 0.3608, 0.2265, 0.5567], ["B", 0.7754, 0.0114, 0.1474], ["B", 0.9544, 0.7777, 0.1877], ["Dy", 0.5515, 0.5056, 0.1858], ["O", 0.7605, 0.6492, 0.632], ["O", 0.2417, 0.4677, 0.242], ["O", 0.9522, 0.199, 0.4595], ["O", 0.6285, 0.7968, 0.4503], ["O", 0.6803, 0.4734, 0.7], ["O", 0.8957, 0.3345, 0.8084], ["B", 0.6428, 0.4559, 0.4626], ["O", 0.874, 0.2573, 0.166], ["O", 0.1153, 0.4724, 0.0832], ["B", 0.9409, 0.2671, 0.8899], ["B", 0.9572, 0.8641, 0.5548], ["O", 0.0194, 0.848, 0.2662], ["O", 0.9388, 0.7141, 0.824], ["O", 0.1344, 0.9455, 0.1374], ["O", 0.6032, 0.8613, 0.9315], ["B", 0.5209, 0.793, 0.3997], ["B", 0.3016, 0.456, 0.9211], ["O", 0.2467, 0.4198, 0.8207], ["B", 0.4201, 0.2846, 0.0185], ["B", 0.2581, 0.6389, 0.7014], ["O", 0.4926, 0.3062, 0.1192], ["O", 0.2192, 0.8753, 0.3172], ["O", 0.4095, 0.6171, 0.1254], ["O", 0.7539, 0.987, 0.2585], ["Dy", 0.0253, 0.1445, 0.1023], ["O", 0.6002, 0.0001, 0.5732], ["Dy", 0.2727, 0.0553, 0.8498], ["O", 0.0232, 0.3162, 0.9753], ["B", 0.8013, 0.337, 0.1631], ["B", 0.5829, 0.4051, 0.728], ["O", 0.5352, 0.1219, 0.217], ["Dy", 0.7809, 0.6753, 0.4176], ["Dy", 0.112, 0.2463, 0.3826], ["O", 0.1913, 0.09, 0.0139], ["O", 0.6493, 0.1056, 0.8379], ["B", 0.8305, 0.3943, 0.5401], ["O", 0.2963, 0.3384, 0.3986], ["B", 0.159, 0.408, 0.1754], ["B", 0.5517, 0.2795, 0.4107], ["O", 0.4783, 0.4459, 0.699], ["B", 0.9927, 0.5115, 0.4982], ["O", 0.0539, 0.0957, 0.2836], ["B", 0.6797, 0.5351, 0.9636], ["O", 0.3703, 0.6259, 0.7083], ["O", 0.2826, 0.569, 0.9545], ["O", 0.8171, 0.8778, 0.7706], ["O", 0.8541, 0.8438, 0.4944], ["B", 0.7438, 0.7197, 0.1785], ["O", 0.5945, 0.5558, 0.4253], ["O", 0.7277, 0.4161, 0.1625], ["B", 0.8451, 0.1913, 0.4947], ["O", 0.3974, 0.0265, 0.5743], ["O", 0.9528, 0.5976, 0.4365], ["O", 0.3345, 0.9719, 0.1148], ["O", 0.2038, 0.7189, 0.7678], ["Dy", 0.8836, 0.5221, 0.7798], ["O", 0.5016, 0.1783, 0.436], ["O", 0.9277, 0.4521, 0.5845], ["O", 0.5275, 0.8388, 0.1138], ["B", 0.9089, 0.8053, 0.7547], ["O", 0.4757, 0.8936, 0.3533], ["O", 0.5836, 0.3587, 0.495], ["B", 0.1946, 0.8416, 0.7741], ["O", 0.9856, 0.7392, 0.0896], ["O", 0.6069, 0.3049, 0.7873], ["O", 0.0969, 0.4517, 0.4887], ["O", 0.3662, 0.3871, 0.9917], ["B", 0.1758, 0.4695, 0.5799], ["O", 0.2312, 0.3718, 0.624], ["Dy", 0.0935, 0.7054, 0.953], ["B", 0.0534, 0.4343, 0.9861], ["O", 0.7141, 0.7681, 0.0742], ["O", 0.1244, 0.298, 0.1985], ["O", 0.8493, 0.7444, 0.2344], ["O", 0.5624, 0.6385, 0.6513]]}, "run_times": ["r²SCAN and HSE06 on the channel's crystal in our DFT code (8 atoms): 26 s on 16 vCPUs (Intel Xeon).", "melt, quench and vibrations of the glass with PET-MAD, 6 runs (125 atoms): 1,876 to 4,051 s each on 4 vCPUs (AMD EPYC, Intel Xeon).", "r²SCAN relaxation of the glass in our DFT code, 6 runs (125 atoms): 214 to 1,326 s each on 16 vCPUs (AMD EPYC, Intel Xeon).", "levels of the glass in our DFT code, once with HSE06 and twice with dielectric-dependent PBE0, 6 runs (125 atoms): 291 to 507 s each on 16 vCPUs (AMD EPYC, Intel Xeon).", "melt and quench of the insulator on the channel with PET-MAD, 10 runs (229 atoms): 967 to 2,724 s each on 16 vCPUs (AMD EPYC, Intel Xeon).", "r²SCAN relaxation of the stack in our DFT code, 10 runs (229 atoms): 106 to 432 s each on 16 vCPUs (AMD EPYC, Intel Xeon)."]}